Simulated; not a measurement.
{"material": "TiCu on 3C-SiC(001)", "family": "contacts to silicon carbide", "design": {"semiconductor": "3C-SiC", "face": "(001)", "contact": "TiCu"}, "name": "TiCu on 3C-SiC(001)", "semiconductor": "3C-SiC", "semiconductor_face": "(001)", "contact": "TiCu", "contact_structure": "relaxed from COD 1524654", "contact_space_group": "P4/nmm", "spin": "none, so any magnetic order is left out", "terminating_element": null, "segregated_element": null, "method": "Periodic cells of alternating semiconductor and contact, each with two interfaces and its own orientation of the contact, which takes the strain. The learned potential PET-MAD chose each cell's endings and arrangement. Our DFT code then relaxed all but the semiconductor's middle in r²SCAN (PAW, 480 eV). A barrier joins r²SCAN's Fermi level to the bulk's HSE06 band edges through the electrostatic potential in that middle, with spin–orbit coupling in the valence edge. It and the interface energy are means of the cell's two interfaces. The interface energy is against the bulk semiconductor and the strained contact, whose strain energy is the learned potential's, at the chemical potentials given, which are in the middle of any range that is left free, and against the pure element for any added atoms. That with no reservoir has each cell at the potentials that favour it least, of those that the two crystals allow. A relaxation has settled once its forces are under 0.12 eV/Å and the next step promises under 0.03 eV, or once they are under 0.35 eV/Å and two steps have gained under 0.03 eV.", "check_against_measurements": {"summary": "This method failed its comparison with measurements on such contacts. Against 8 published barriers of cleanly laid or reacted contacts on bare 6H-SiC, it was 0.39 eV off (root mean square), and 0.18 eV too high on average. Seven more, on oxygen-covered 3C-SiC, were 0.71 eV too low. Over all 15, the difference between two contacts was 0.51 eV off, which is worse than the 0.41 eV of predicting none, and had the right sign in only 12 of 23 pairs that differ by 0.2 eV or more. Most compounds, and interface energies, are unchecked. The calculated gaps are 0.11 to 0.14 eV under the measured ones in Hara's thesis (Kyoto University). So these values are this method's, and aren't known to be a real contact's.", "properties": {}}, "notes": ["every interface is clean and at 0 K; the search lets the outer 3 to 4 Å of each crystal mix, which for a reactive metal can take up most or all of the contact, as that may be only 11 Å thick", "the search is short and can miss the lowest arrangement, and the barriers have no image lowering or band bending", "the k-mesh is shifted to leave out the zone's centre, so states at a band's very edge aren't sampled; a negative barrier means that the Fermi level lies in the band, and its size is rough", "VASP supplied the band edges' small steps from the k-mesh to the true extrema, and the spin–orbit shift"], "caution": "Some of these results are doubtful; see the notes after them.", "electron_barrier_eV": -0.0, "hole_barrier_eV": 2.23, "hse06_band_gap_eV": 2.22, "interface_energy_J_per_m2": 0.45, "interface_energy_with_no_reservoir_J_per_m2": 1.02, "values_are": "means over the cells", "cells_without_a_result": 0, "barrier_standard_error_eV": 0.25, "barrier_standard_error_is": "from these cells' scatter", "chemical_potentials_against_the_elements_eV": {"Si": -0.36, "C": -0.36, "Ti": -0.15, "Cu": -0.15}, "cells": [{"contact_face": "(001)", "contact_strains_percent": [-0.7, -0.7], "area_angstrom2": 37.9, "formula": "C40Cu16Si36Ti24", "electron_barrier_eV": -0.26, "hole_barrier_eV": 2.48, "interface_energy_J_per_m2": 0.37, "rough_electron_barriers_at_the_semiconductors_upper_and_lower_faces_from_the_field_in_its_middle_eV": [-0.19, -0.32], "k_mesh": [4, 4, 1], "largest_force_eV_per_angstrom": 0.036, "relaxation_settled": true, "thickest_mixed_layer_angstrom": 0.0, "contact_atoms": 40, "contact_atoms_over_3.6_angstrom_from_the_semiconductors": 24, "structure_from_the_learned_potential": {"lattice_angstrom": [[6.157, 0.0, 0.0], [0.0, 6.157, 0.0], [-0.005, -0.01, 34.908]], "species": ["Cu", "Cu", "Cu", "Cu", "Ti", "Ti", "Ti", "Ti", "Ti", "Ti", "Ti", "Ti", "C", "C", "C", "C", "Si", "Si", "Si", "Si", "C", "C", "C", "C", "Si", "Si", "Si", "Si", "C", "C", "C", "C", "Si", "Si", "Si", "Si", "C", "C", "C", "C", "Si", "Si", "Si", "Si", "C", "C", "C", "C", "Si", "Si", "Si", "Si", "C", "C", "C", "C", "Si", "Si", "Si", "Si", "C", "C", "C", "C", "Si", "Si", "Si", "Si", "C", "C", "C", "C", "Si", "Si", "Si", "Si", "C", "C", "C", "C", "Si", "Si", "Si", "Si", "C", "C", "C", "C", "Ti", "Ti", "Ti", "Ti", "Ti", "Ti", "Ti", "Ti", "Cu", "Cu", "Cu", "Cu", "Cu", "Cu", "Cu", "Cu", "Ti", "Ti", "Ti", "Ti", "Ti", "Ti", "Ti", "Ti", "Cu", "Cu", "Cu", "Cu"], "cartesian_positions_angstrom": [[3.08, 1.547, -13.326], [3.08, 4.624, -13.326], [0.001, 1.546, -13.326], [0.001, 4.625, -13.326], [4.618, 0.005, -11.889], [1.54, 0.005, -11.889], [4.618, 3.083, -11.888], [1.54, 3.083, -11.888], [0.002, 1.543, -10.249], [3.081, 4.622, -10.249], [3.081, 1.543, -10.249], [0.002, 4.622, -10.249], [4.618, 0.004, -9.412], [4.618, 3.083, -9.412], [1.539, 3.083, -9.412], [1.539, 0.004, -9.412], [6.158, 6.161, -8.166], [3.079, 3.082, -8.166], [6.158, 3.082, -8.166], [3.079, 6.161, -8.166], [-0.0, 4.622, -7.084], [3.078, 1.543, -7.084], [3.078, 4.622, -7.084], [-0.0, 1.543, -7.084], [4.618, 1.542, -5.983], [1.539, 4.62, -5.983], [1.539, 1.542, -5.983], [4.617, 4.62, -5.983], [1.539, 0.002, -4.911], [1.539, 3.08, -4.911], [4.617, 0.002, -4.912], [4.617, 3.08, -4.911], [3.079, 3.079, -3.81], [3.079, 0.0, -3.81], [6.157, 3.079, -3.81], [6.157, 0.0, -3.81], [3.079, 4.618, -2.721], [3.079, 1.539, -2.721], [6.157, 4.618, -2.721], [6.157, 1.539, -2.721], [4.618, 1.539, -1.633], [4.618, 4.618, -1.633], [1.539, 1.539, -1.633], [1.539, 4.618, -1.633], [4.618, 3.079, -0.544], [4.618, 0.0, -0.544], [1.539, 3.079, -0.544], [1.539, 0.0, -0.544], [0.0, 0.0, 0.544], [0.0, 3.079, 0.544], [3.079, 0.0, 0.544], [3.079, 3.079, 0.544], [0.0, 1.539, 1.633], [0.0, 4.618, 1.633], [3.079, 1.539, 1.633], [3.079, 4.618, 1.633], [1.539, 4.618, 2.721], [1.539, 1.539, 2.721], [4.618, 4.618, 2.721], [4.618, 1.539, 2.721], [1.539, 0.0, 3.81], [1.539, 3.079, 3.81], [4.618, 0.0, 3.81], [4.618, 3.079, 3.81], [3.079, 3.077, 4.89], [3.079, -0.002, 4.891], [6.157, 3.077, 4.89], [6.157, -0.001, 4.891], [6.158, 1.538, 5.993], [3.079, 4.616, 5.992], [3.079, 1.538, 5.992], [6.158, 4.616, 5.992], [4.618, 1.535, 7.063], [1.54, 4.614, 7.064], [4.618, 4.614, 7.062], [1.54, 1.535, 7.063], [1.539, 3.074, 8.164], [4.618, 3.074, 8.164], [1.539, 6.153, 8.165], [4.618, -0.005, 8.164], [6.158, 3.072, 9.245], [3.079, 3.072, 9.245], [3.079, 6.151, 9.245], [6.158, 6.151, 9.245], [6.156, 1.533, 10.495], [6.156, 4.612, 10.495], [3.078, 4.612, 10.495], [3.078, 1.533, 10.495], [4.616, 3.068, 11.335], [4.616, 6.147, 11.335], [1.537, 3.068, 11.335], [1.537, 6.147, 11.335], [6.155, 4.612, 12.972], [6.155, 1.533, 12.972], [3.076, 1.533, 12.972], [3.076, 4.612, 12.972], [1.538, 3.074, 14.407], [1.537, -0.004, 14.407], [4.617, 3.074, 14.407], [4.617, -0.004, 14.407], [3.076, 1.535, 15.685], [3.076, 4.614, 15.685], [6.154, 1.535, 15.686], [6.154, 4.614, 15.686], [1.536, 3.071, 17.129], [1.536, 6.15, 17.129], [4.615, 3.071, 17.129], [4.615, 6.15, 17.129], [3.075, 1.533, 18.86], [3.075, 4.612, 18.86], [6.154, 1.533, 18.859], [6.154, 4.612, 18.859], [1.536, 3.075, 20.304], [1.537, -0.004, 20.304], [4.616, 3.075, 20.304], [4.615, -0.004, 20.304]]}, "structure_relaxed_in_r2scan": {"lattice_angstrom": [[6.157, 0.0, 0.0], [0.0, 6.157, 0.0], [-0.002, -0.005, 34.886]], "species": ["Cu", "Cu", "Cu", "Cu", "Ti", "Ti", "Ti", "Ti", "Ti", "Ti", "Ti", "Ti", "C", "C", "C", "C", "Si", "Si", "Si", "Si", "C", "C", "C", "C", "Si", "Si", "Si", "Si", "C", "C", "C", "C", "Si", "Si", "Si", "Si", "C", "C", "C", "C", "Si", "Si", "Si", "Si", "C", "C", "C", "C", "Si", "Si", "Si", "Si", "C", "C", "C", "C", "Si", "Si", "Si", "Si", "C", "C", "C", "C", "Si", "Si", "Si", "Si", "C", "C", "C", "C", "Si", "Si", "Si", "Si", "C", "C", "C", "C", "Si", "Si", "Si", "Si", "C", "C", "C", "C", "Ti", "Ti", "Ti", "Ti", "Ti", "Ti", "Ti", "Ti", "Cu", "Cu", "Cu", "Cu", "Cu", "Cu", "Cu", "Cu", "Ti", "Ti", "Ti", "Ti", "Ti", "Ti", "Ti", "Ti", "Cu", "Cu", "Cu", "Cu"], "cartesian_positions_angstrom": [[3.079, 1.54, -13.307], [3.079, 4.618, -13.307], [0.001, 1.54, -13.307], [0.001, 4.618, -13.307], [4.618, 0.0, -11.902], [1.54, 0.0, -11.902], [4.618, 3.079, -11.902], [1.54, 3.079, -11.902], [0.001, 1.54, -10.258], [3.079, 4.618, -10.258], [3.079, 1.54, -10.258], [0.001, 4.618, -10.258], [4.618, 0.0, -9.4], [4.618, 3.079, -9.4], [1.54, 3.079, -9.4], [1.54, 0.0, -9.4], [6.157, 6.157, -8.181], [3.079, 3.079, -8.181], [6.157, 3.079, -8.181], [3.079, 6.157, -8.181], [0.0, 4.618, -7.08], [3.079, 1.539, -7.08], [3.079, 4.618, -7.08], [0.0, 1.539, -7.08], [4.618, 1.539, -5.993], [1.539, 4.618, -5.993], [1.539, 1.539, -5.993], [4.618, 4.618, -5.993], [1.539, -0.0, -4.902], [1.539, 3.078, -4.902], [4.618, -0.0, -4.902], [4.618, 3.078, -4.902], [3.079, 3.079, -3.81], [3.079, 0.0, -3.81], [6.157, 3.079, -3.81], [6.157, 0.0, -3.81], [3.079, 4.618, -2.721], [3.079, 1.539, -2.721], [6.157, 4.618, -2.721], [6.157, 1.539, -2.721], [4.618, 1.539, -1.633], [4.618, 4.618, -1.633], [1.539, 1.539, -1.633], [1.539, 4.618, -1.633], [4.618, 3.079, -0.544], [4.618, 0.0, -0.544], [1.539, 3.079, -0.544], [1.539, 0.0, -0.544], [0.0, 0.0, 0.544], [0.0, 3.079, 0.544], [3.079, 0.0, 0.544], [3.079, 3.079, 0.544], [0.0, 1.539, 1.633], [0.0, 4.618, 1.633], [3.079, 1.539, 1.633], [3.079, 4.618, 1.633], [1.539, 4.618, 2.721], [1.539, 1.539, 2.721], [4.618, 4.618, 2.721], [4.618, 1.539, 2.721], [1.539, 0.0, 3.81], [1.539, 3.079, 3.81], [4.618, 0.0, 3.81], [4.618, 3.079, 3.81], [3.078, 3.078, 4.901], [3.078, -0.0, 4.901], [6.157, 3.078, 4.901], [6.157, -0.0, 4.901], [6.157, 1.538, 5.993], [3.079, 4.617, 5.993], [3.078, 1.538, 5.993], [6.157, 4.617, 5.993], [4.618, 1.538, 7.084], [1.539, 4.617, 7.084], [4.618, 4.617, 7.084], [1.539, 1.538, 7.084], [1.539, 3.078, 8.171], [4.618, 3.077, 8.171], [1.539, 6.156, 8.171], [4.618, -0.001, 8.171], [6.157, 3.077, 9.272], [3.078, 3.077, 9.272], [3.078, 6.155, 9.272], [6.157, 6.155, 9.272], [6.157, 1.537, 10.49], [6.157, 4.616, 10.49], [3.078, 4.616, 10.49], [3.078, 1.537, 10.49], [4.617, 3.076, 11.35], [4.617, 6.154, 11.35], [1.539, 3.076, 11.35], [1.539, 6.154, 11.35], [6.156, 4.615, 12.993], [6.156, 1.536, 12.993], [3.078, 1.536, 12.993], [3.078, 4.615, 12.993], [1.538, 3.075, 14.398], [1.538, -0.004, 14.398], [4.617, 3.075, 14.398], [4.617, -0.004, 14.398], [3.077, 1.535, 15.693], [3.077, 4.614, 15.693], [6.156, 1.535, 15.693], [6.156, 4.614, 15.693], [1.538, 3.074, 17.113], [1.538, 6.153, 17.113], [4.616, 3.074, 17.113], [4.616, 6.153, 17.113], [3.077, 1.535, 18.864], [3.077, 4.613, 18.864], [6.156, 1.535, 18.864], [6.156, 4.613, 18.864], [1.538, 3.074, 20.284], [1.538, -0.004, 20.284], [4.616, 3.074, 20.284], [4.616, -0.004, 20.284]]}}, {"contact_face": "(001)", "contact_strains_percent": [-0.7, -0.7], "area_angstrom2": 47.4, "formula": "C55Cu20Si50Ti31", "electron_barrier_eV": 0.25, "hole_barrier_eV": 1.97, "interface_energy_J_per_m2": 0.54, "rough_electron_barriers_at_the_semiconductors_upper_and_lower_faces_from_the_field_in_its_middle_eV": [0.07, 0.42], "k_mesh": [4, 4, 1], "largest_force_eV_per_angstrom": 0.082, "relaxation_settled": true, "thickest_mixed_layer_angstrom": 2.0, "contact_atoms": 51, "contact_atoms_over_3.6_angstrom_from_the_semiconductors": 30, "structure_from_the_learned_potential": {"lattice_angstrom": [[3.079, 6.157, 0.0], [-6.157, 3.079, 0.0], [0.405, 0.645, 38.059]], "species": ["Cu", "Cu", "Cu", "Cu", "Cu", "Ti", "Ti", "Ti", "Ti", "Ti", "Ti", "Ti", "Ti", "Ti", "C", "Ti", "C", "C", "C", "C", "Si", "Si", "Si", "Si", "Si", "C", "C", "C", "C", "C", "Si", "Si", "Si", "Si", "Si", "C", "C", "C", "C", "C", "Si", "Si", "Si", "Si", "Si", "C", "C", "C", "C", "C", "Si", "Si", "Si", "Si", "Si", "C", "C", "C", "C", "C", "Si", "Si", "Si", "Si", "Si", "C", "C", "C", "C", "C", "Si", "Si", "Si", "Si", "Si", "C", "C", "C", "C", "C", "Si", "Si", "Si", "Si", "Si", "C", "C", "C", "C", "C", "Si", "Si", "Si", "Si", "Si", "C", "C", "C", "C", "C", "Si", "Si", "Si", "Si", "Si", "C", "C", "C", "C", "C", "Si", "Si", "Si", "Si", "Si", "Ti", "C", "C", "Ti", "C", "Ti", "Ti", "C", "C", "Ti", "Ti", "Ti", "Ti", "Ti", "Ti", "Ti", "Cu", "Cu", "Cu", "Cu", "Cu", "Cu", "Cu", "Cu", "Cu", "Cu", "Ti", "Ti", "Ti", "Ti", "Ti", "Ti", "Ti", "Ti", "Ti", "Ti", "Cu", "Cu", "Cu", "Cu", "Cu"], "cartesian_positions_angstrom": [[-0.993, 8.089, -13.628], [0.852, 5.589, -13.597], [-3.429, 6.227, -13.596], [0.318, 1.301, -13.597], [-1.556, 3.816, -13.587], [-1.897, 1.608, -12.301], [-3.093, 8.373, -12.178], [0.578, 3.478, -12.159], [-3.712, 4.079, -12.148], [-1.302, 5.939, -12.145], [-3.507, 6.227, -10.356], [0.312, 1.328, -10.322], [-1.568, 3.722, -10.334], [0.955, 5.663, -10.309], [-1.858, 1.61, -10.297], [-0.977, 8.086, -10.276], [-3.122, 8.447, -10.014], [0.553, 3.455, -9.914], [-3.681, 3.99, -9.892], [-1.314, 6.003, -9.416], [2.65, 5.954, -8.244], [-0.226, 3.186, -8.208], [-2.834, 3.247, -8.204], [-2.794, 6.12, -8.087], [0.02, 6.134, -8.051], [-0.029, 1.507, -7.276], [-3.098, 1.619, -7.14], [-3.069, 7.673, -7.046], [-3.035, 4.641, -6.998], [-0.009, 4.596, -6.984], [-4.644, 4.613, -6.056], [-1.54, 1.548, -6.04], [-1.53, 7.745, -5.991], [1.543, 4.581, -5.959], [-1.528, 4.616, -5.906], [-4.626, 3.107, -4.915], [1.525, 3.047, -4.908], [1.545, 6.162, -4.927], [-1.534, 3.053, -4.89], [-1.531, 6.189, -4.894], [0.0, 6.157, -3.81], [-3.079, 3.079, -3.81], [-3.079, 6.157, -3.81], [0.0, 0.0, -3.81], [0.0, 3.079, -3.81], [-3.079, 1.539, -2.721], [-3.079, 4.618, -2.721], [-3.079, 7.696, -2.721], [0.0, 1.539, -2.721], [0.0, 4.618, -2.721], [1.539, 4.618, -1.633], [-1.539, 1.539, -1.633], [-1.539, 4.618, -1.633], [-1.539, 7.696, -1.633], [-4.618, 4.618, -1.633], [1.539, 6.157, -0.544], [-1.539, 3.079, -0.544], [-1.539, 6.157, -0.544], [-4.618, 3.079, -0.544], [1.539, 3.079, -0.544], [-3.079, 6.157, 0.544], [0.0, 0.0, 0.544], [0.0, 3.079, 0.544], [0.0, 6.157, 0.544], [-3.079, 3.079, 0.544], [-3.079, 7.696, 1.633], [0.0, 1.539, 1.633], [0.0, 4.618, 1.633], [-3.079, 1.539, 1.633], [-3.079, 4.618, 1.633], [-1.539, 4.618, 2.721], [-1.539, 7.696, 2.721], [-4.618, 4.618, 2.721], [1.539, 4.618, 2.721], [-1.539, 1.539, 2.721], [-1.539, 6.157, 3.81], [-4.618, 3.079, 3.81], [1.539, 3.079, 3.81], [1.539, 6.157, 3.81], [-1.539, 3.079, 3.81], [0.002, 3.078, 4.894], [0.001, 6.154, 4.897], [-3.079, 3.076, 4.894], [-3.078, 6.156, 4.897], [-0.001, -0.003, 4.895], [-0.002, 1.537, 5.983], [-3.079, 4.614, 5.988], [-0.004, 7.694, 5.993], [0.008, 4.615, 5.995], [-3.08, 7.696, 5.997], [-1.534, 4.613, 7.065], [-1.538, 1.536, 7.065], [-4.624, 4.613, 7.066], [-1.543, 7.693, 7.079], [1.545, 4.611, 7.091], [-1.546, 6.145, 8.164], [-1.541, 3.075, 8.164], [1.563, 6.175, 8.178], [-4.609, 3.086, 8.18], [1.519, 3.048, 8.179], [0.007, 6.174, 9.226], [-3.067, 3.097, 9.242], [-3.094, 6.094, 9.248], [-0.031, 3.064, 9.268], [-6.125, 3.088, 9.281], [-3.113, 7.648, 10.27], [-0.006, 4.636, 10.289], [-3.09, 1.562, 10.345], [0.01, 1.545, 10.405], [-3.046, 4.615, 10.46], [1.525, 4.449, 11.299], [-1.644, 7.431, 11.374], [-1.513, 1.326, 11.451], [-1.403, 4.996, 11.49], [-4.806, 4.977, 11.768], [-3.098, 3.089, 12.022], [1.515, 5.911, 12.5], [-1.332, 4.376, 13.275], [-5.645, 2.938, 13.674], [0.661, 1.925, 13.699], [-0.748, 6.558, 13.706], [0.879, 3.993, 13.735], [1.395, 6.135, 13.913], [-3.57, 2.561, 13.982], [-1.443, 2.256, 13.982], [-3.362, 4.695, 14.144], [-1.155, 4.486, 15.722], [-3.005, 6.893, 15.842], [0.673, 1.994, 15.848], [1.313, 6.184, 15.872], [-3.671, 2.509, 15.961], [-3.29, 4.733, 17.225], [-1.454, 2.281, 17.229], [0.95, 4.11, 17.29], [-2.731, 9.056, 17.306], [-0.873, 6.506, 17.31], [1.282, 6.29, 18.568], [-3.619, 2.564, 18.576], [0.699, 1.953, 18.548], [-1.187, 4.383, 18.547], [-3.035, 6.885, 18.528], [-2.714, 9.03, 20.01], [-1.467, 2.255, 20.0], [-3.32, 4.723, 19.993], [0.982, 4.11, 19.999], [-0.878, 6.565, 20.005], [1.278, 6.262, 21.732], [-3.638, 2.571, 21.727], [0.688, 1.947, 21.731], [-1.167, 4.417, 21.73], [-3.025, 6.878, 21.734], [-2.742, 9.041, 23.182], [-1.465, 2.265, 23.16], [-3.297, 4.717, 23.184], [0.978, 4.093, 23.183], [-0.872, 6.587, 23.186]]}, "structure_relaxed_in_r2scan": {"lattice_angstrom": [[3.079, 6.157, 0.0], [-6.157, 3.079, 0.0], [0.408, 0.665, 38.047]], "species": ["Cu", "Cu", "Cu", "Cu", "Cu", "Ti", "Ti", "Ti", "Ti", "Ti", "Ti", "Ti", "Ti", "Ti", "C", "Ti", "C", "C", "C", "C", "Si", "Si", "Si", "Si", "Si", "C", "C", "C", "C", "C", "Si", "Si", "Si", "Si", "Si", "C", "C", "C", "C", "C", "Si", "Si", "Si", "Si", "Si", "C", "C", "C", "C", "C", "Si", "Si", "Si", "Si", "Si", "C", "C", "C", "C", "C", "Si", "Si", "Si", "Si", "Si", "C", "C", "C", "C", "C", "Si", "Si", "Si", "Si", "Si", "C", "C", "C", "C", "C", "Si", "Si", "Si", "Si", "Si", "C", "C", "C", "C", "C", "Si", "Si", "Si", "Si", "Si", "C", "C", "C", "C", "C", "Si", "Si", "Si", "Si", "Si", "C", "C", "C", "C", "C", "Si", "Si", "Si", "Si", "Si", "Ti", "C", "C", "Ti", "C", "Ti", "Ti", "C", "C", "Ti", "Ti", "Ti", "Ti", "Ti", "Ti", "Ti", "Cu", "Cu", "Cu", "Cu", "Cu", "Cu", "Cu", "Cu", "Cu", "Cu", "Ti", "Ti", "Ti", "Ti", "Ti", "Ti", "Ti", "Ti", "Ti", "Ti", "Cu", "Cu", "Cu", "Cu", "Cu"], "cartesian_positions_angstrom": [[-0.98, 8.054, -13.572], [0.866, 5.587, -13.564], [-3.441, 6.202, -13.538], [0.302, 1.308, -13.551], [-1.596, 3.794, -13.54], [-1.893, 1.586, -12.272], [-3.085, 8.364, -12.11], [0.56, 3.497, -12.115], [-3.757, 4.051, -12.084], [-1.304, 5.903, -12.069], [-3.531, 6.211, -10.333], [0.3, 1.326, -10.329], [-1.571, 3.723, -10.323], [0.942, 5.636, -10.286], [-1.898, 1.596, -10.302], [-0.997, 8.053, -10.269], [-3.142, 8.443, -9.988], [0.533, 3.429, -9.915], [-3.679, 3.956, -9.874], [-1.313, 6.0, -9.445], [2.634, 5.939, -8.236], [-0.217, 3.181, -8.197], [-2.827, 3.25, -8.193], [-2.812, 6.125, -8.081], [-0.002, 6.133, -8.055], [-0.029, 1.5, -7.263], [-3.105, 1.617, -7.131], [-3.069, 7.673, -7.032], [-3.032, 4.637, -6.99], [-0.012, 4.596, -6.977], [-4.639, 4.609, -6.056], [-1.541, 1.546, -6.038], [-1.536, 7.749, -5.99], [1.542, 4.575, -5.955], [-1.53, 4.618, -5.904], [-4.623, 3.105, -4.903], [1.525, 3.047, -4.899], [1.543, 6.16, -4.92], [-1.532, 3.053, -4.884], [-1.53, 6.189, -4.886], [0.0, 6.157, -3.81], [-3.079, 3.079, -3.81], [-3.079, 6.157, -3.81], [0.0, 0.0, -3.81], [0.0, 3.079, -3.81], [-3.079, 1.539, -2.721], [-3.079, 4.618, -2.721], [-3.079, 7.696, -2.721], [0.0, 1.539, -2.721], [0.0, 4.618, -2.721], [1.539, 4.618, -1.633], [-1.539, 1.539, -1.633], [-1.539, 4.618, -1.633], [-1.539, 7.696, -1.633], [-4.618, 4.618, -1.633], [1.539, 6.157, -0.544], [-1.539, 3.079, -0.544], [-1.539, 6.157, -0.544], [-4.618, 3.079, -0.544], [1.539, 3.079, -0.544], [-3.079, 6.157, 0.544], [0.0, 0.0, 0.544], [0.0, 3.079, 0.544], [0.0, 6.157, 0.544], [-3.079, 3.079, 0.544], [-3.079, 7.696, 1.633], [0.0, 1.539, 1.633], [0.0, 4.618, 1.633], [-3.079, 1.539, 1.633], [-3.079, 4.618, 1.633], [-1.539, 4.618, 2.721], [-1.539, 7.696, 2.721], [-4.618, 4.618, 2.721], [1.539, 4.618, 2.721], [-1.539, 1.539, 2.721], [-1.539, 6.157, 3.81], [-4.618, 3.079, 3.81], [1.539, 3.079, 3.81], [1.539, 6.157, 3.81], [-1.539, 3.079, 3.81], [0.003, 3.077, 4.896], [0.001, 6.155, 4.898], [-3.079, 3.077, 4.896], [-3.078, 6.157, 4.899], [-0.001, -0.003, 4.895], [0.001, 1.534, 5.979], [-3.078, 4.616, 5.988], [-0.001, 7.695, 5.988], [0.009, 4.616, 5.992], [-3.079, 7.698, 5.996], [-1.532, 4.616, 7.068], [-1.534, 1.535, 7.065], [-4.624, 4.613, 7.069], [-1.539, 7.697, 7.08], [1.545, 4.615, 7.094], [-1.539, 6.152, 8.155], [-1.535, 3.068, 8.151], [1.563, 6.178, 8.179], [-4.607, 3.087, 8.181], [1.518, 3.05, 8.172], [0.007, 6.175, 9.23], [-3.055, 3.101, 9.238], [-3.089, 6.1, 9.234], [-0.032, 3.068, 9.27], [-6.123, 3.098, 9.292], [-3.113, 7.648, 10.259], [-0.002, 4.643, 10.291], [-3.094, 1.554, 10.352], [0.009, 1.557, 10.426], [-3.009, 4.611, 10.4], [1.529, 4.442, 11.301], [-1.67, 7.447, 11.4], [-1.517, 1.333, 11.466], [-1.41, 4.998, 11.492], [-4.812, 5.018, 11.823], [-3.139, 3.111, 11.984], [1.533, 5.906, 12.511], [-1.336, 4.39, 13.295], [-5.671, 2.91, 13.7], [0.638, 1.926, 13.672], [-0.77, 6.538, 13.746], [0.889, 3.984, 13.715], [1.386, 6.108, 13.925], [-3.596, 2.563, 13.948], [-1.467, 2.275, 13.983], [-3.372, 4.692, 14.114], [-1.17, 4.486, 15.704], [-3.024, 6.874, 15.821], [0.651, 2.045, 15.803], [1.314, 6.198, 15.862], [-3.671, 2.522, 15.936], [-3.326, 4.728, 17.216], [-1.47, 2.285, 17.223], [0.945, 4.124, 17.3], [-2.719, 9.071, 17.292], [-0.87, 6.534, 17.297], [1.283, 6.297, 18.571], [-3.623, 2.576, 18.589], [0.682, 1.962, 18.555], [-1.203, 4.402, 18.542], [-3.032, 6.888, 18.534], [-2.719, 9.037, 20.03], [-1.471, 2.27, 20.026], [-3.331, 4.739, 20.024], [0.976, 4.122, 20.033], [-0.878, 6.572, 20.031], [1.282, 6.271, 21.737], [-3.639, 2.576, 21.729], [0.68, 1.958, 21.737], [-1.177, 4.43, 21.738], [-3.029, 6.885, 21.749], [-2.727, 9.044, 23.206], [-1.474, 2.279, 23.156], [-3.32, 4.718, 23.203], [0.968, 4.108, 23.2], [-0.875, 6.585, 23.213]]}}], "notes_on_the_results": {"notes": ["at electron barriers under 0.02 eV the Fermi level is inside r²SCAN's own conduction band, whose electrons may hold the barrier up", "in 1 of its 2 cells the two crystals have mixed, so the interface isn't abrupt: the barrier there is that of the mixed layer found, and not of the contact's own crystal and face, and the interface energy includes the heat of that reaction, as far as this thin cell and short search let it go", "the search could add or remove atoms at the chemical potentials given, as if from a reservoir, and the interface energy includes what that gained; had the two crystals been their only source, with pure elements left over, the same cells would give 1.02 J/m², or less if those elements reacted in turn"]}, "run_times": ["structure search with the learned potential PET-MAD, 3 runs (116 to 156 atoms): 511 to 836 s each on 16 vCPUs (AMD EPYC).", "r²SCAN relaxation in our DFT code, 2 runs (116 to 156 atoms): 118 to 191 s each on 16 vCPUs (AMD EPYC).", "r²SCAN single point in our DFT code (116 atoms): 305 s on 16 vCPUs (Intel Xeon).", "r²SCAN single point in our DFT code (156 atoms): 159 s on 16 vCPUs (Intel Xeon)."]}